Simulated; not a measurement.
{"formula": "Y3Ni2Ge3", "space_group": "Cmcm", "property": "phonon-limited electrical resistivity", "method": {"name": "Harmonic phonons and their coupling to the electrons by linear response in r²SCAN, without spin–orbit coupling, and then the Boltzmann equation, whose result our own script scales to the converged plasma energy", "program": "dft", "known_error": "In our tests it gave 0.35 to 1.6 times the measured resistivities of 37 compounds, and typically 0.85 times."}, "notes": ["The mesh of phonons stands for a supercell 13 Å wide. The electrons' smearing of 0.4 eV, with which the phonons were calculated, can hide a weak charge-density wave. For the sums over the Fermi surface, the phonons and their coupling were interpolated onto a much denser mesh.", "The resistivity that is given without an axis is the inverse of the conductivity's mean over directions, the mean free path is a mean too, and the plasma energy a root mean square.", "In our tests on 20 superconductors, λ in r²SCAN was typically 1.5 times the value inferred from experiment."], "caution": "Some of these results are doubtful; see the notes after them.", "structure": {"cell": {"a": 4.186, "b": 10.305, "c": 14.079}, "sites": [["Y", "4c", 0, 0.132, 0.25], ["Y", "8f", 0, 0.4101, 0.1082], ["Ni", "8f", 0, 0.2997, 0.5995], ["Ge", "4c", 0, 0.8328, 0.25], ["Ge", "8f", 0, 0.1238, 0.0385]], "relaxed_in": "r²SCAN", "starting_structure": "a calculated one from the Materials Cloud three-dimensional crystals database, as copied in the data set Massive Atomic Diversity"}, "values": {"resistivity_300K_microohm_cm": 46, "resistivity_by_axis_300K_microohm_cm": {"a": 30, "b": 56, "c": 72}, "resistivity_rise_300K_percent_per_K": 0.36, "resistivity_77K_microohm_cm": 7.6, "resistivity_of_8nm_wire_along_best_of_three_axes_300K_microohm_cm": 52, "current_weighted_mean_free_path_300K_nm": 7.2, "drude_lifetime_300K_fs": 15, "electronic_thermal_conductivity_by_wiedemann_franz_300K_W_per_m_K": 16, "plasma_energy_eV": 2.7, "plasma_energy_by_axis_eV": {"a": 3.2, "b": 2.5, "c": 2.1}, "root_mean_square_fermi_speed_1e6_m_per_s": 0.42, "states_of_both_spins_at_fermi_level_per_eV_per_atom": 0.3, "electron_phonon_coupling_lambda": 0.28, "transport_electron_phonon_coupling": 0.29, "phonon_energy_below_which_half_of_the_transport_coupling_lies_meV": 15, "phonon_energy_below_which_half_of_the_resistivity_at_77K_lies_meV": 14}, "ground_state": {"method": "r²SCAN", "program": "dft", "energy_above_hull_meV_per_atom": 0, "magnetic_order": "none"}, "notes_on_the_results": {"notes": ["In μΩ cm, the resistivity is 1207 times the transport coupling, λ_tr, over the square of the plasma energy in eV, times 0.96 for how fully 300 K excites the phonons, and times 0.99 for the rest: the current favours the states that scatter least, and the bands change within kT of the Fermi level. The rise with temperature and the value at 77 K are by Ziman's formula, which at 77 K lay 10 to 80% above the full Boltzmann equation in our tests.", "The wire is a square one along a, the best of three directions at right angles, whose walls scatter every electron diffusely. Wires in other directions may differ: in our two tests on cubic metals, they gave up to 7% more in NiAl, and about twice as much in ReO₃.", "The mean free path isn't scaled to the converged plasma energy, and its convergence with the mesh for the Fermi surface wasn't checked. With an eighth of the points on the mesh for the Fermi surface, the resistivity comes out 1% lower, and the wire's differs by 1%. The full mesh's density of states is within 3% of the converged one. The phonons' own mesh wasn't refined. The phonons were calculated directly at none of the wavevectors that would double the primitive cell, so an instability there could be missed."]}, "run_times": {"this_property": ["r²SCAN single point (16 atoms, 40 k-points): 13 s on 4 vCPUs (Intel Xeon).", "r²SCAN single point (16 atoms, 288 k-points): 9 s on 16 vCPUs (AMD EPYC).", "r²SCAN relaxation (16 atoms, 180 k-points, 2 steps): 8 s on 16 vCPUs (AMD EPYC).", "r²SCAN DFPT electron–phonon coupling with its ground state, Boltzmann resistivity and Eliashberg equations (16 atoms, 243 k-points, 9-point q-mesh, 4,608-point fine k- and q-mesh): 3.3 h on 60 vCPUs (Intel Xeon).", "Together these used 197 vCPU-hours."]}}